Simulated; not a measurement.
{"fragment": "AlH(CH3)", "formula": "AlCH4", "covered_by": "Ir*, 16 in the cell, or 15.6 a nm²", "face": "IrAl(110)", "about": "Part of a network of reactions for the thermal atomic layer deposition of IrAl on itself. The slab was cut from the crystal at rev-vdW-DF2's lattice (a = 3.006 Å), and is 6.5 Å thick, with its lowest 50% of atoms held and Al and Ir outermost. In rev-vdW-DF2 it had the lowest surface energy, by only 1 to 3%, of 8 endings of 5 low-index faces that aren't polar, each in its smallest cell, at chemical potentials midway between those of the film's equilibria with its two neighbouring solids. In rev-vdW-DF2's tests of this slab with Cl, CO and an adatom, a finer k-mesh than the energies' moved an energy of adsorption by up to 0.04 eV (2.2%), a wider cell (where the site was the same) by 0.02 eV (1.0%), and more held layers by 0.08 eV (4.1%), where the percentages are of those energies' mean size.", "method": "Plane-wave PAW DFT in our DFT code. rev-vdW-DF2 made the structures and vibrations, from starts that learned potentials proposed, and r²SCAN+rVV10, optB88-vdW and RPBE are single points on those structures. optB88-vdW is close kin to rev-vdW-DF2, so their agreement shows little. RPBE has no dispersion, so it binds large fragments too weakly, to the slab and to each other. A star marks what is adsorbed. Energies are electronic, with no zero-point energy unless they say so. PET-MAD ran with D3 dispersion. The slab is Al32Ir32, with its lowest 32 atoms held, in a cell of 1.02 nm² by 25 Å, with a dipole correction. Its k-mesh is 2×2 shifted for structures and 3×3 for energies, which are extrapolated from a Gaussian smearing of 0.2 eV. Each energy had a search for lower electronic states. rev-vdW-DF2's also tested for a magnet, and the other methods have spin only where it found one. In a bond or a structure the slab's atoms are marked (s) and the layer's (l), and z is from the slab's highest atom under the layer alone. Atoms count as bonded within 1.22 times the sum of their covalent radii plus 0.1 Å, and hollows of different stacking aren't told apart. Wavenumbers are with the slab held still, so by the reduced mass the stretch of a bond to one of its atoms is too low, by up to about half where that atom is much the lighter. The layer is held still too, so the stretch of a heavy atom's bond to one of its light atoms can be several times too low. The layer serves as the surface. Its atoms stay near their places in the lowest arrangement found in which all touch the slab, and none of the slab's moves by over about 1.8 Å. Each energy is taken against that layer alone. Whatever the equation names is added to the whole layer. Whether such a layer would form, or last at a process's temperature, isn't tested here.", "the_layer_alone_in_rev-vdW-DF2": {"copies_by_their_bonds": {"Ir to 1 Al and 2 Ir": 4, "Ir to 2 Al and 2 Ir": 4, "Ir to 2 Al and 1 Ir": 4, "Ir to 1 Al and 1 Ir": 4}, "contacts_of_bonding_length_between_copies": {"Ir–Ir": 44}}, "known_errors": ["Against 9 binding energies of H, O and small molecules on Ru, Rh and Ir, derived from measurements, the mean absolute error was 0.33 eV (29% of the mean size) in rev-vdW-DF2, 0.49 (43%) in r²SCAN+rVV10, 0.33 (29%) in optB88-vdW and 0.29 (25%) in RPBE. In rev-vdW-DF2, all of them were too strong. RPBE's error is mostly that of NH₃ and two alkanes, which it binds too weakly or not at all. In rev-vdW-DF2, 7 differences between them of over 0.2 eV (0.61 on average) were 25% off, and 100% had the right sign. So rev-vdW-DF2 missed our pass mark (0.2 eV and 25%, with differences under 50% off and 85% right in sign). Trends between faces are barely tested. No measured case had a halogen, a precursor or a large ligand, or was on Mo or a compound.", "In all 26 whole reactions that were checked against tabulated enthalpies (of metal halides, carbonyls and RuO₄), all four methods put the way from the gaseous precursor to the film too far uphill, by a mean 1.6 to 1.9 eV a molecule (47% to 57% of the mean size). Their spread doesn't show this error, and how it's shared among the steps is unknown.", "That check is of clean faces. Among spectators only two values were checked, water's binding among O on Ru and CO's barrier to burning among O on Rh (with 0.44 of a layer, against the measured 0.5), and the mean absolute error was 0.18 eV (20% of the mean size) in rev-vdW-DF2, 0.33 (37%) in r²SCAN+rVV10, 0.18 (21%) in optB88-vdW and 0.27 (30%) in RPBE. These are too few for a pass.", "A lower arrangement may exist. A fragment that is no step's reactant has seldom had such a start.", "Of 161 random states and tops on covered faces, a search twice as long from another seed found one lower by over 0.1 eV for 29 (18%), by 1.12 eV at most, and only a higher one for 25. It found one for 1 of the 2 that had none.", "In 14 random cases with no spin in the narrower cells, VASP's r²SCAN+rVV10 gave the saddles' heights over their two ends within 0.008 eV of this program's on average (1.0% of their mean size), and 0.04 eV at worst."], "search": "The learned potential PET-MAD relaxed 40 starts, and then 16 changes to the lowest. Another learned potential relaxed the lowest again, with more starts. DFT relaxed 4 of the proposed structures.", "reaction": "Al(solid) + CH4(g) → AlH(CH3)*", "its_energy_eV": {"covered": {"rev-vdW-DF2": -2.32, "r²SCAN+rVV10": -2.53, "optB88-vdW": -2.4, "RPBE": -1.81, "range": "0.72 eV, 32% of their mean size (0.21 eV without RPBE)", "signs": "agree"}, "clean": {"rev-vdW-DF2": -1.83, "r²SCAN+rVV10": -2.11, "optB88-vdW": -1.85, "RPBE": -1.44}}, "rise_from_the_clean_face_eV": {"rev-vdW-DF2": -0.49, "r²SCAN+rVV10": -0.42, "optB88-vdW": -0.55, "RPBE": -0.37, "range": "0.18 eV, 39% of their mean size (0.13 eV without RPBE)", "signs": "agree"}, "in_rev-vdW-DF2": {"bonded": "Al to 4 Ir; H to 1 Ir", "bonded_on_the_clean_face": "Al to 2 Al and 2 Ir; H to 1 Ir", "bonds_to_the_slab_Å": {"Al1–Ir(l)": [2.47, 2.53, 2.59, 2.81], "H6–Ir(l)": [1.61]}, "own_bonds_Å": {"Al1–C2": 1.95, "C2–H3": 1.1, "C2–H4": 1.1, "C2–H5": 1.1}, "bader_charge_e": 1.28, "bader_charges_e": {"Al1": 2.11, "C2": -0.72, "H3": 0.01, "H4": 0.01, "H5": 0.02, "H6": -0.16}, "work_function_eV": {"the_layer_alone": 5.6, "with_it": 5.27}, "wavenumbers_cm-1": "39 68 95 147 222 260 287 613 636 649 652 1163 1392 1396 2047 2938 3016 3027", "structure_Å": "Al1 0.00 0.00 3.91; C2 0.02 -0.32 5.83; H3 0.09 0.63 6.38; H4 -0.91 -0.83 6.14; H5 0.87 -0.96 6.11; H6 -1.70 1.21 3.95; Ir(l) 1.06 -1.31 2.10; Ir(l) -1.59 -1.13 1.89; Ir(l) -1.31 1.58 2.43; Ir(l) 1.36 1.50 2.28"}, "doubts": ["Some of these results are doubtful; see the notes after them."], "notes_on_the_results": {"doubts": ["AlH(CH3)* is 0.24 eV higher in rev-vdW-DF2 in the lowest pose found with no bond past the usual limit.", "In rev-vdW-DF2 1 of 4 starts of AlH(CH3)* didn't stay as they were. The lowest of those became Al(CH3)* + H*, 0.22 eV above the given state, which may be short-lived.", "AlH(CH3)* on the clean face is 0.80 eV higher in rev-vdW-DF2 in the lowest pose found with no bond past the usual limit."]}, "run_times": ["a search for a fragment's layers with the learned potential PET-MAD (84 atoms): 1,103 s on 16 vCPUs (AMD EPYC).", "anneals by molecular dynamics, and relaxations with a learned potential, and not DFT (80 atoms): 140 s on one shared H100.", "relaxations with a learned potential, and not DFT, 2 runs (80 to 86 atoms): 1 to 5 s each on one shared H100.", "rev-vdW-DF2 relaxation of a slab in our DFT code, 7 runs (80 to 86 atoms): 116 to 474 s each on 16 vCPUs (AMD EPYC, Intel Xeon).", "rev-vdW-DF2 single point on a slab in our DFT code, with a search for lower electronic states, 4 runs (80 to 86 atoms): 41 to 529 s each on 16 vCPUs (AMD EPYC, Intel Xeon).", "a search for a fragment's poses with the learned potential PET-MAD (86 atoms): 379 s on 16 vCPUs (Intel Xeon).", "r²SCAN+rVV10 single point on a slab in our DFT code, with a search for lower electronic states, 2 runs (80 to 86 atoms): 112 to 114 s each on 16 vCPUs (AMD EPYC).", "optB88-vdW single point on a slab in our DFT code, with a search for lower electronic states, 2 runs (80 to 86 atoms): 112 to 170 s each on 16 vCPUs (Intel Xeon).", "RPBE single point on a slab in our DFT code, with a search for lower electronic states, 2 runs (80 to 86 atoms): 34 to 39 s each on 16 vCPUs (AMD EPYC).", "rev-vdW-DF2 force constants of an adsorbate by finite differences in our DFT code (86 atoms): 466 s on 16 vCPUs (AMD EPYC)."]}